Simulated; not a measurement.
{"material": "amorphous Si₀.₉Ti₀.₁O₁.₇₁N₀.₁₉ on Si₃Ge", "family": "amorphous insulators on silicon, germanium and other cubic channels", "design": {"channel": "Si3Ge", "host": "Si", "guest": "Ti", "share": 0.1, "nitrogen": 0.1}, "what": "one periodic stack of amorphous Si₀.₉Ti₀.₁O₁.₇₁N₀.₁₉ and Si₃Ge(001), with two interfaces", "formula": "Ti5Ge24N10O93Si105", "method": "A stack is periodic, with two abrupt interfaces on Si₃Ge(001), and has no native oxide, interlayer, hydrogen or fixed charge. The insulator has just enough extra anions to take the electrons of the faces' cut bonds. The channel is an unstrained, ordered cell of eight atoms, and not a random alloy. The insulator was melted and quenched between the faces by the learned potential PET-MAD, with every mass set to 25 u, under restraints that keep the channel whole, its back bonds free of anions, the anions apart and the film unpolarised. Then r²SCAN relaxed it for up to about eight steps at one k-point, with the channel's inner planes held, and lined up the two sides by the potentials at their atoms. The insulator's edges are medians over 6 cells of the glass alone, which PET-MAD quenched and r²SCAN relaxed. They are from PBE0 with 1/ε∞ of exact exchange, in one snapshot of PET-MAD's zero-point and 300 K vibrations. The channel's edges are HSE06's at r²SCAN's lattice, with the valence edge raised as spin–orbit coupling raises r²SCAN's. The code is our DFT code, but for the channel's lattice and spin–orbit shift and the glass's ε∞, which are VASP's.", "check_against_measurements": {"summary": "This method failed its check, against internal photoemission from one group on 12 channels and photoemission from seven groups on silicon. Between channels, a change in the insulator's conduction edge over the channel's valence edge was 0.68 eV off (root mean square), where 0.5 was allowed and predicting no change gives 0.70. A change of insulator was 0.69 eV off for electrons, against 0.64, and 0.87 for holes, against 0.92. Without silica, both were about twice as far off as predicting no change. Against internal photoemission, the conduction edges of insulators other than silica lay 0.5 eV too low on silicon, on average, and 0.5 eV too high on germanium. Barriers for holes were 0.7 eV too high on average, and Al₂O₃'s and HfO₂'s on silicon 0.9 to 2.3 eV too high. Nine of the alloy channels weren't compared, SiGe among them. The channel's gap, which the barrier for electrons subtracts, is unchecked, as are the density, the permittivity and the bonds.", "properties": {}}, "caveats": ["The potential feels no long-range field, and it sets where the ions near the interface end up, and so the interface's dipole. Melting eight pairs again in r²SCAN moved their mean barriers by up to 0.7 eV, and the standard errors leave that out.", "A stack has a gap if r²SCAN gives it over 0.3 eV at its one k-point. The others are averaged in, and the mean is unsound if they are the majority.", "By our own rule, a cell is partly crystallised if its cations' strongest Bragg peak is over half a perfect crystal's. Glassy ones have 0.15 to 0.4 of it, and some lie between.", "The hybrid's gaps of these glasses can miss those of real films by about 2 eV either way. Silica's is 9.9 eV against a measured 8.9 (Afanas'ev and Stesmans, 2000)."], "against_photoemission": "This very pair wasn't compared. In the check's SiO₂ on Si, the insulator's conduction edge over the channel's valence edge is 0.11 eV below the median of 3 series of measurements (whose values span 0.2 eV), and the barrier for holes is 1.13 eV above the median of 5 series of measurements (whose values span 0.5 eV). Nitrogen moves the valence edge, and this design may miss by another amount.", "this_stack": {"electron_barrier_ev": null, "hole_barrier_ev": null, "r2scan_gap_at_one_k_point_ev": 0.086}, "mean_of_all_stacks": {"electron_barrier_ev": null, "hole_barrier_ev": null, "percent_with_a_gap": 40.0}, "partly_crystallised": false, "strongest_bragg_peak_of_the_cations": 0.176, "mean_atom_of_the_channel_faces": {"bonds_to_insulator_anions": 2.062, "bonds_to_insulator_cations": 0.062, "bonds_along_the_face": 0.0, "share_with_under_four_bonds": 0.0}, "largest_force_left_ev_angstrom": 0.048, "quench_ps": 13.8, "structure_from_learned_potential": {"lattice_angstrom": [[10.99, 0.0, 0.0], [0.0, 10.99, 0.0], [0.0, 0.0, 32.419]], "sites_fractional": [["Si", 0.0516, 0.0229, 0.4312], ["Si", 0.2207, 0.2547, 0.4278], ["Si", 0.9669, 0.4684, 0.4211], ["Si", 0.2941, 0.7572, 0.4484], ["Si", 0.4961, 0.965, 0.427], ["Si", 0.7641, 0.272, 0.4292], ["Si", 0.5222, 0.5266, 0.4262], ["Si", 0.7348, 0.7262, 0.4223], ["Ge", 0.1133, 0.3686, 0.3781], ["Si", 0.3773, 0.1275, 0.3907], ["Ge", 0.1474, 0.8615, 0.3918], ["Si", 0.375, 0.6339, 0.3857], ["Ge", 0.6221, 0.3725, 0.3845], ["Si", 0.8848, 0.1238, 0.3892], ["Ge", 0.6301, 0.8711, 0.3801], ["Si", 0.8766, 0.6226, 0.3812], ["Si", 0.992, 0.2408, 0.3383], ["Ge", 0.2541, 0.0005, 0.3432], ["Si", 0.0068, 0.7527, 0.3426], ["Ge", 0.2526, 0.5036, 0.3411], ["Si", 0.4965, 0.2458, 0.3423], ["Ge", 0.7582, 0.0052, 0.3412], ["Si", 0.4979, 0.7468, 0.3392], ["Ge", 0.7482, 0.4989, 0.3389], ["Si", 0.1236, 0.1264, 0.2966], ["Si", 0.3764, 0.3736, 0.2966], ["Si", 0.1236, 0.6264, 0.2966], ["Si", 0.3764, 0.8736, 0.2966], ["Si", 0.6236, 0.1264, 0.2966], ["Si", 0.8764, 0.3736, 0.2966], ["Si", 0.6236, 0.6264, 0.2966], ["Si", 0.8764, 0.8736, 0.2966], ["Si", 0.9986, 0.0014, 0.2552], ["Si", 0.2514, 0.2486, 0.2552], ["Si", 0.9986, 0.5014, 0.2552], ["Si", 0.2514, 0.7486, 0.2552], ["Si", 0.4986, 0.0014, 0.2552], ["Si", 0.7514, 0.2486, 0.2552], ["Si", 0.4986, 0.5014, 0.2552], ["Si", 0.7514, 0.7486, 0.2552], ["Ge", 0.1236, 0.3736, 0.2128], ["Si", 0.3764, 0.1264, 0.2128], ["Ge", 0.1236, 0.8736, 0.2128], ["Si", 0.3764, 0.6264, 0.2128], ["Ge", 0.6236, 0.3736, 0.2128], ["Si", 0.8764, 0.1264, 0.2128], ["Ge", 0.6236, 0.8736, 0.2128], ["Si", 0.8764, 0.6264, 0.2128], ["Si", 0.9986, 0.2486, 0.1695], ["Ge", 0.2514, 0.0014, 0.1695], ["Si", 0.9986, 0.7486, 0.1695], ["Ge", 0.2514, 0.5014, 0.1695], ["Si", 0.4986, 0.2486, 0.1695], ["Ge", 0.7514, 0.0014, 0.1695], ["Si", 0.4986, 0.7486, 0.1695], ["Ge", 0.7514, 0.5014, 0.1695], ["Si", 0.1236, 0.1264, 0.1271], ["Si", 0.3764, 0.3736, 0.1271], ["Si", 0.1236, 0.6264, 0.1271], ["Si", 0.3764, 0.8736, 0.1271], ["Si", 0.6236, 0.1264, 0.1271], ["Si", 0.8764, 0.3736, 0.1271], ["Si", 0.6236, 0.6264, 0.1271], ["Si", 0.8764, 0.8736, 0.1271], ["Si", 0.9967, 0.9968, 0.087], ["Si", 0.2556, 0.2464, 0.0883], ["Si", 0.9926, 0.5071, 0.0897], ["Si", 0.2511, 0.7558, 0.0848], ["Si", 0.4922, 0.009, 0.0848], ["Si", 0.75, 0.2418, 0.085], ["Si", 0.5008, 0.5044, 0.0853], ["Si", 0.7516, 0.7517, 0.0842], ["Ge", 0.1225, 0.3768, 0.0547], ["Si", 0.3725, 0.1378, 0.0406], ["Ge", 0.113, 0.8731, 0.0425], ["Si", 0.3882, 0.643, 0.0434], ["Ge", 0.6148, 0.3639, 0.0441], ["Si", 0.8752, 0.1119, 0.0432], ["Ge", 0.6259, 0.8903, 0.044], ["Si", 0.873, 0.6158, 0.0437], ["Si", 0.9994, 0.256, 0.0137], ["Ge", 0.2036, 0.0467, 0.0045], ["Si", 0.025, 0.7055, 0.004], ["Ge", 0.248, 0.5071, 0.0136], ["Si", 0.4609, 0.2926, 0.9971], ["Ge", 0.7234, 0.0248, 0.9902], ["Si", 0.531, 0.7527, 0.0005], ["Ge", 0.7776, 0.4493, 0.0038], ["O", 0.5638, 0.8722, 0.7146], ["O", 0.9886, 0.6802, 0.7598], ["O", 0.7382, 0.71, 0.6682], ["O", 0.9471, 0.7505, 0.9643], ["O", 0.1346, 0.1429, 0.4461], ["N", 0.6282, 0.0165, 0.9385], ["O", 0.149, 0.8678, 0.7524], ["O", 0.9042, 0.3517, 0.9927], ["O", 0.7067, 0.4039, 0.8454], ["O", 0.6697, 0.0476, 0.5384], ["O", 0.5034, 0.4256, 0.7908], ["Si", 0.4408, 0.5909, 0.686], ["Si", 0.4795, 0.1647, 0.6415], ["O", 0.2619, 0.6152, 0.4671], ["N", 0.4107, 0.6474, 0.6371], ["Si", 0.461, 0.956, 0.6919], ["O", 0.2126, 0.1003, 0.7711], ["Si", 0.5741, 0.4612, 0.8354], ["O", 0.5235, 0.2815, 0.668], ["Ti", 0.7804, 0.7025, 0.5189], ["N", 0.4578, 0.3798, 0.862], ["O", 0.01, 0.6567, 0.6781], ["O", 0.5077, 0.5864, 0.9231], ["Si", 0.037, 0.885, 0.8626], ["O", 0.7875, 0.7676, 0.4674], ["Si", 0.4039, 0.3341, 0.8144], ["O", 0.6879, 0.2264, 0.4711], ["Si", 0.8763, 0.9982, 0.7356], ["Si", 0.2447, 0.0293, 0.6491], ["O", 0.9317, 0.8172, 0.889], ["O", 0.6864, 0.2123, 0.8919], ["O", 0.452, 0.5717, 0.5516], ["Si", 0.5251, 0.7343, 0.8418], ["Si", 0.6851, 0.0881, 0.4894], ["O", 0.4037, 0.9524, 0.9014], ["O", 0.5433, 0.0547, 0.6669], ["O", 0.0784, 0.3776, 0.9309], ["O", 0.0987, 0.4511, 0.8521], ["O", 0.1011, 0.5045, 0.7297], ["O", 0.8515, 0.2833, 0.7406], ["Ti", 0.5004, 0.3586, 0.7135], ["Si", 0.3249, 0.7801, 0.626], ["O", 0.0116, 0.595, 0.908], ["O", 0.4889, 0.4883, 0.4742], ["O", 0.5985, 0.6053, 0.84], ["O", 0.5152, 0.1894, 0.5939], ["O", 0.4174, 0.1884, 0.8048], ["O", 0.4187, 0.8448, 0.4405], ["O", 0.7043, 0.1871, 0.9796], ["O", 0.0282, 0.9547, 0.4765], ["O", 0.6709, 0.7944, 0.5513], ["Si", 0.181, 0.4958, 0.4782], ["N", 0.3534, 0.9073, 0.6558], ["O", 0.3587, 0.323, 0.5474], ["O", 0.9083, 0.8966, 0.77], ["Si", 0.3652, 0.636, 0.9055], ["Si", 0.5501, 0.5045, 0.5192], ["O", 0.6339, 0.6508, 0.9883], ["N", 0.3762, 0.0067, 0.734], ["Ti", 0.8156, 0.8485, 0.6473], ["Si", 0.9832, 0.5907, 0.7205], ["O", 0.7244, 0.196, 0.8086], ["O", 0.0472, 0.5221, 0.459], ["Si", 0.9955, 0.2451, 0.741], ["O", 0.1842, 0.7524, 0.6379], ["Si", 0.1293, 0.0985, 0.5667], ["Si", 0.912, 0.7004, 0.9182], ["O", 0.5874, 0.5293, 0.6935], ["O", 0.828, 0.0565, 0.4825], ["Ti", 0.2209, 0.3926, 0.7246], ["Si", 0.0284, 0.8126, 0.775], ["Si", 0.0615, 0.6098, 0.5505], ["O", 0.4335, 0.6877, 0.7245], ["O", 0.8412, 0.5405, 0.7169], ["O", 0.0444, 0.586, 0.6003], ["O", 0.0384, 0.3205, 0.7825], ["O", 0.2663, 0.2464, 0.9175], ["Si", 0.5382, 0.9069, 0.9165], ["Si", 0.5451, 0.7614, 0.7469], ["Ti", 0.3813, 0.3631, 0.916], ["Si", 0.7349, 0.2067, 0.7584], ["O", 0.3549, 0.3986, 0.9844], ["O", 0.2492, 0.969, 0.9599], ["Si", 0.277, 0.8935, 0.9188], ["O", 0.3314, 0.8117, 0.5771], ["O", 0.9838, 0.0171, 0.8489], ["Si", 0.6519, 0.5933, 0.9413], ["Si", 0.2329, 0.8444, 0.5398], ["O", 0.3604, 0.2633, 0.734], ["Si", 0.6267, 0.1753, 0.9355], ["O", 0.1565, 0.2462, 0.5694], ["O", 0.2372, 0.3625, 0.4642], ["O", 0.7374, 0.9445, 0.6099], ["O", 0.8653, 0.8976, 0.5396], ["O", 0.0394, 0.1423, 0.9131], ["Si", 0.7282, 0.9266, 0.5602], ["O", 0.2638, 0.3741, 0.7998], ["Si", 0.0501, 0.6975, 0.6324], ["O", 0.2084, 0.9921, 0.5437], ["Si", 0.7536, 0.264, 0.8511], ["O", 0.1018, 0.2794, 0.7079], ["Si", 0.2254, 0.3783, 0.5609], ["O", 0.6311, 0.6252, 0.4335], ["O", 0.9951, 0.0898, 0.5455], ["O", 0.0643, 0.8023, 0.8231], ["N", 0.1495, 0.4868, 0.531], ["Si", 0.2147, 0.9893, 0.7361], ["O", 0.5171, 0.7914, 0.7955], ["O", 0.6691, 0.681, 0.7465], ["N", 0.502, 0.2627, 0.9472], ["O", 0.4907, 0.4201, 0.609], ["O", 0.9499, 0.8013, 0.6211], ["N", 0.2704, 0.5152, 0.9108], ["O", 0.6773, 0.5762, 0.518], ["O", 0.3001, 0.749, 0.93], ["O", 0.9251, 0.6277, 0.5326], ["Si", 0.1285, 0.3427, 0.8203], ["Si", 0.7162, 0.6127, 0.7045], ["Si", 0.128, 0.2384, 0.9359], ["O", 0.8658, 0.3757, 0.4427], ["O", 0.5858, 0.8252, 0.8767], ["O", 0.6151, 0.2735, 0.7427], ["O", 0.1644, 0.0229, 0.6911], ["O", 0.7658, 0.6642, 0.9186], ["N", 0.3557, 0.4703, 0.7013], ["Si", 0.4892, 0.319, 0.5712], ["O", 0.1231, 0.7467, 0.5485], ["O", 0.1308, 0.2159, 0.8455], ["O", 0.1325, 0.6092, 0.9922], ["O", 0.1418, 0.0452, 0.6141], ["Si", 0.0091, 0.1533, 0.8644], ["O", 0.5776, 0.015, 0.4664], ["O", 0.3925, 0.6929, 0.8598], ["Si", 0.4031, 0.5346, 0.5979], ["O", 0.5852, 0.369, 0.538], ["O", 0.333, 0.1489, 0.6468], ["Si", 0.355, 0.1383, 0.7619], ["O", 0.8982, 0.2488, 0.8589], ["O", 0.7096, 0.4618, 0.9529], ["O", 0.267, 0.4708, 0.5993], ["O", 0.8693, 0.9361, 0.6909], ["Si", 0.1165, 0.4913, 0.9005], ["O", 0.9849, 0.0976, 0.743], ["O", 0.1624, 0.9029, 0.8881], ["O", 0.2729, 0.8251, 0.4935], ["N", 0.117, 0.1877, 0.9862], ["O", 0.5098, 0.8198, 0.9567], ["Si", 0.9343, 0.9999, 0.5111], ["O", 0.7482, 0.0654, 0.7448]]}, "structure_after_r2scan": {"lattice_angstrom": [[10.99, 0.0, 0.0], [0.0, 10.99, 0.0], [0.0, 0.0, 32.419]], "sites_fractional": [["Si", 0.0467, 0.0241, 0.4255], ["Si", 0.2196, 0.254, 0.4224], ["Si", 0.9656, 0.4692, 0.4162], ["Si", 0.2927, 0.7577, 0.4403], ["Si", 0.4921, 0.9771, 0.4215], ["Si", 0.7633, 0.271, 0.4242], ["Si", 0.5224, 0.527, 0.4225], ["Si", 0.733, 0.729, 0.4179], ["Ge", 0.1124, 0.3706, 0.3744], ["Si", 0.3769, 0.1343, 0.3874], ["Ge", 0.1428, 0.8617, 0.3897], ["Si", 0.3771, 0.6342, 0.3839], ["Ge", 0.62, 0.3724, 0.3823], ["Si", 0.8829, 0.1235, 0.3867], ["Ge", 0.6288, 0.8763, 0.3779], ["Si", 0.877, 0.6263, 0.3789], ["Si", 0.9908, 0.24, 0.3365], ["Ge", 0.2541, 0.0009, 0.3421], ["Si", 0.0071, 0.7539, 0.3408], ["Ge", 0.2538, 0.5059, 0.3396], ["Si", 0.4965, 0.2473, 0.3399], ["Ge", 0.759, 0.0062, 0.3391], ["Si", 0.4992, 0.7479, 0.3379], ["Ge", 0.7484, 0.4995, 0.3379], ["Si", 0.1236, 0.1264, 0.2966], ["Si", 0.3764, 0.3736, 0.2966], ["Si", 0.1236, 0.6264, 0.2966], ["Si", 0.3764, 0.8736, 0.2966], ["Si", 0.6236, 0.1264, 0.2966], ["Si", 0.8764, 0.3736, 0.2966], ["Si", 0.6236, 0.6264, 0.2966], ["Si", 0.8764, 0.8736, 0.2966], ["Si", 0.9986, 0.0014, 0.2552], ["Si", 0.2514, 0.2486, 0.2552], ["Si", 0.9986, 0.5014, 0.2552], ["Si", 0.2514, 0.7486, 0.2552], ["Si", 0.4986, 0.0014, 0.2552], ["Si", 0.7514, 0.2486, 0.2552], ["Si", 0.4986, 0.5014, 0.2552], ["Si", 0.7514, 0.7486, 0.2552], ["Ge", 0.1236, 0.3736, 0.2128], ["Si", 0.3764, 0.1264, 0.2128], ["Ge", 0.1236, 0.8736, 0.2128], ["Si", 0.3764, 0.6264, 0.2128], ["Ge", 0.6236, 0.3736, 0.2128], ["Si", 0.8764, 0.1264, 0.2128], ["Ge", 0.6236, 0.8736, 0.2128], ["Si", 0.8764, 0.6264, 0.2128], ["Si", 0.9986, 0.2486, 0.1695], ["Ge", 0.2514, 0.0014, 0.1695], ["Si", 0.9986, 0.7486, 0.1695], ["Ge", 0.2514, 0.5014, 0.1695], ["Si", 0.4986, 0.2486, 0.1695], ["Ge", 0.7514, 0.0014, 0.1695], ["Si", 0.4986, 0.7486, 0.1695], ["Ge", 0.7514, 0.5014, 0.1695], ["Si", 0.1236, 0.1264, 0.1271], ["Si", 0.3764, 0.3736, 0.1271], ["Si", 0.1236, 0.6264, 0.1271], ["Si", 0.3764, 0.8736, 0.1271], ["Si", 0.6236, 0.1264, 0.1271], ["Si", 0.8764, 0.3736, 0.1271], ["Si", 0.6236, 0.6264, 0.1271], ["Si", 0.8764, 0.8736, 0.1271], ["Si", 0.996, 0.9962, 0.0862], ["Si", 0.2534, 0.2477, 0.0871], ["Si", 0.9934, 0.5066, 0.0889], ["Si", 0.25, 0.7559, 0.084], ["Si", 0.4919, 0.0099, 0.0838], ["Si", 0.7457, 0.2433, 0.0844], ["Si", 0.5007, 0.5041, 0.0845], ["Si", 0.7515, 0.7515, 0.0832], ["Ge", 0.12, 0.3765, 0.052], ["Si", 0.3676, 0.1355, 0.0382], ["Ge", 0.1111, 0.8712, 0.0404], ["Si", 0.3853, 0.6412, 0.042], ["Ge", 0.6124, 0.3642, 0.0413], ["Si", 0.8733, 0.1143, 0.0432], ["Ge", 0.6237, 0.8889, 0.0423], ["Si", 0.8725, 0.6141, 0.042], ["Si", 0.9956, 0.2556, 0.0114], ["Ge", 0.1991, 0.0424, 0.0009], ["Si", 0.0223, 0.7042, 0.0014], ["Ge", 0.2437, 0.5081, 0.0108], ["Si", 0.4571, 0.2887, 0.9947], ["Ge", 0.7213, 0.0265, 0.9886], ["Si", 0.5254, 0.7523, 0.9991], ["Ge", 0.7776, 0.4467, 0.0008], ["O", 0.5464, 0.8852, 0.7147], ["O", 0.9592, 0.7163, 0.7435], ["O", 0.7211, 0.7175, 0.665], ["O", 0.9455, 0.7514, 0.9612], ["O", 0.133, 0.1416, 0.4395], ["N", 0.6209, 0.0125, 0.935], ["O", 0.1272, 0.8877, 0.7457], ["O", 0.9018, 0.3481, 0.9878], ["O", 0.6984, 0.4029, 0.8419], ["O", 0.6687, 0.0501, 0.5341], ["O", 0.4916, 0.4271, 0.7893], ["Si", 0.424, 0.6004, 0.6838], ["Si", 0.4698, 0.171, 0.638], ["O", 0.2544, 0.6134, 0.4583], ["N", 0.3996, 0.6529, 0.6335], ["Si", 0.4451, 0.9637, 0.6894], ["O", 0.1925, 0.1184, 0.7649], ["Si", 0.5646, 0.461, 0.8343], ["O", 0.5001, 0.2891, 0.6654], ["Ti", 0.78, 0.7057, 0.5144], ["N", 0.4505, 0.3784, 0.8607], ["O", 0.0069, 0.6181, 0.6695], ["O", 0.5033, 0.5864, 0.92], ["Si", 0.0285, 0.8785, 0.8576], ["O", 0.7847, 0.7714, 0.4631], ["Si", 0.3943, 0.3359, 0.8138], ["O", 0.6871, 0.2276, 0.4661], ["Si", 0.8629, 0.017, 0.7293], ["Si", 0.2351, 0.0343, 0.643], ["O", 0.9263, 0.8096, 0.8846], ["O", 0.6718, 0.2058, 0.8864], ["O", 0.4498, 0.5774, 0.548], ["Si", 0.5136, 0.7321, 0.8404], ["Si", 0.6817, 0.09, 0.4852], ["O", 0.3932, 0.9491, 0.8987], ["O", 0.5293, 0.058, 0.6627], ["O", 0.071, 0.3721, 0.9279], ["O", 0.0886, 0.4504, 0.8506], ["O", 0.0812, 0.5216, 0.7359], ["O", 0.8441, 0.3025, 0.7382], ["Ti", 0.4814, 0.3678, 0.7114], ["Si", 0.312, 0.7838, 0.6226], ["O", 0.0042, 0.5915, 0.9058], ["O", 0.4875, 0.4922, 0.4706], ["O", 0.5904, 0.6055, 0.8359], ["O", 0.518, 0.1972, 0.5915], ["O", 0.4044, 0.1911, 0.8013], ["O", 0.4031, 0.8639, 0.4303], ["O", 0.7073, 0.1856, 0.9731], ["O", 0.0224, 0.9534, 0.4702], ["O", 0.6689, 0.798, 0.5463], ["Si", 0.1804, 0.4941, 0.4726], ["N", 0.3398, 0.9115, 0.6521], ["O", 0.3627, 0.327, 0.5435], ["O", 0.8915, 0.9244, 0.7666], ["Si", 0.3583, 0.6322, 0.9042], ["Si", 0.548, 0.5101, 0.5159], ["O", 0.6288, 0.6524, 0.9853], ["N", 0.3552, 0.0219, 0.7285], ["Ti", 0.8055, 0.8506, 0.6447], ["Si", 0.9669, 0.5957, 0.7162], ["O", 0.7125, 0.201, 0.803], ["O", 0.0446, 0.5171, 0.4548], ["Si", 0.9865, 0.2614, 0.7371], ["O", 0.1703, 0.7538, 0.6328], ["Si", 0.1302, 0.0977, 0.5588], ["Si", 0.9061, 0.698, 0.9163], ["O", 0.5698, 0.5389, 0.69], ["O", 0.8226, 0.0529, 0.4769], ["Ti", 0.2039, 0.4105, 0.727], ["Si", 0.0066, 0.8323, 0.7683], ["Si", 0.0619, 0.6112, 0.543], ["O", 0.4182, 0.7012, 0.7207], ["O", 0.8235, 0.5476, 0.7128], ["O", 0.0418, 0.5862, 0.592], ["O", 0.0351, 0.3249, 0.7796], ["O", 0.2569, 0.2406, 0.9134], ["Si", 0.5271, 0.9045, 0.9152], ["Si", 0.5284, 0.77, 0.7457], ["Ti", 0.3722, 0.356, 0.9154], ["Si", 0.7257, 0.2248, 0.7537], ["O", 0.3529, 0.3962, 0.98], ["O", 0.2209, 0.9697, 0.9525], ["Si", 0.2654, 0.8892, 0.9146], ["O", 0.3229, 0.8145, 0.5735], ["O", 0.9775, 0.013, 0.8454], ["Si", 0.6468, 0.5922, 0.9396], ["Si", 0.2347, 0.843, 0.5331], ["O", 0.3454, 0.2749, 0.7315], ["Si", 0.6201, 0.1697, 0.9318], ["O", 0.1593, 0.2452, 0.5611], ["O", 0.2382, 0.3606, 0.4587], ["O", 0.735, 0.9467, 0.6057], ["O", 0.8638, 0.8998, 0.5353], ["O", 0.0297, 0.1402, 0.9099], ["Si", 0.7264, 0.9289, 0.5562], ["O", 0.2545, 0.3766, 0.7989], ["Si", 0.0411, 0.687, 0.6277], ["O", 0.2074, 0.9916, 0.5343], ["Si", 0.7421, 0.2616, 0.8474], ["O", 0.0883, 0.3061, 0.7037], ["Si", 0.2274, 0.3796, 0.5559], ["O", 0.6298, 0.6276, 0.4278], ["O", 0.9956, 0.093, 0.5376], ["O", 0.0427, 0.8025, 0.8151], ["N", 0.1532, 0.4876, 0.5251], ["Si", 0.1939, 0.0085, 0.7299], ["O", 0.5006, 0.793, 0.7943], ["O", 0.6526, 0.6907, 0.7433], ["N", 0.4961, 0.2567, 0.9445], ["O", 0.4916, 0.4291, 0.6054], ["O", 0.936, 0.7891, 0.6195], ["N", 0.2641, 0.5107, 0.9083], ["O", 0.6749, 0.5818, 0.5118], ["O", 0.2911, 0.7465, 0.9269], ["O", 0.926, 0.6286, 0.5242], ["Si", 0.1192, 0.3427, 0.8194], ["Si", 0.6985, 0.6206, 0.7019], ["Si", 0.12, 0.2332, 0.9338], ["O", 0.863, 0.3767, 0.436], ["O", 0.574, 0.8226, 0.8748], ["O", 0.6096, 0.2958, 0.7371], ["O", 0.1502, 0.0392, 0.6837], ["O", 0.7598, 0.6638, 0.9159], ["N", 0.3378, 0.4821, 0.6997], ["Si", 0.4917, 0.3261, 0.5686], ["O", 0.1213, 0.7483, 0.5396], ["O", 0.1196, 0.2121, 0.8416], ["O", 0.1292, 0.6088, 0.9873], ["O", 0.1388, 0.0414, 0.6056], ["Si", 0.9992, 0.1491, 0.8617], ["O", 0.5726, 0.0198, 0.462], ["O", 0.3823, 0.685, 0.8574], ["Si", 0.3997, 0.5402, 0.5945], ["O", 0.5863, 0.3757, 0.5347], ["O", 0.3233, 0.1525, 0.6377], ["Si", 0.3378, 0.1492, 0.7586], ["O", 0.8869, 0.2417, 0.8537], ["O", 0.7055, 0.4608, 0.9499], ["O", 0.2657, 0.4717, 0.5946], ["O", 0.8615, 0.944, 0.6862], ["Si", 0.1098, 0.4885, 0.8996], ["O", 0.9743, 0.1148, 0.7327], ["O", 0.1601, 0.8897, 0.8794], ["O", 0.2874, 0.8149, 0.4886], ["N", 0.1102, 0.183, 0.9832], ["O", 0.4971, 0.8179, 0.9552], ["Si", 0.9307, 0.9997, 0.5055], ["O", 0.7362, 0.0888, 0.7345]]}, "definitions": "The barrier for holes is the channel's valence edge less the insulator's, and that for electrons is the insulator's conduction edge less the channel's. By our own rule, the glass's valence edge passes over one filled level for every 20 anions, which in oxides usually puts it 0.2 to 0.7 eV under the highest, and with nitrogen can put it further. Its conduction edge passes over up to as many empty levels that are spread over fewer than ten atoms.", "notes_on_the_results": {"why_null": "Most of this design's stacks have no gap, so charge can cross their interfaces and pin the line-up. The mean barriers are left null, as are those of each stack with no gap."}, "run_times": ["r²SCAN and HSE06 on the channel's crystal in our DFT code (8 atoms): 120 s on 16 vCPUs (Intel Xeon).", "melt, quench and vibrations of the glass with PET-MAD, 6 runs (116 atoms): 2,760 to 3,113 s each on 4 vCPUs (AMD EPYC).", "r²SCAN relaxation of the glass in our DFT code, 6 runs (116 atoms): 142 to 260 s each on 16 vCPUs (AMD EPYC).", "levels of the glass in our DFT code, once with HSE06 and twice with dielectric-dependent PBE0, 6 runs (116 atoms): 180 to 379 s each on 16 vCPUs (AMD EPYC, Intel Xeon).", "melt and quench of the insulator on the channel with PET-MAD, 10 runs (237 atoms): 1,111 to 1,862 s each on 16 vCPUs (AMD EPYC).", "r²SCAN relaxation of the stack in our DFT code, 10 runs (237 atoms): 158 to 699 s each on 16 vCPUs (AMD EPYC, Intel Xeon)."]}